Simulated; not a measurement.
{"formula": "Ac3AgSiS7", "space_group": "P6_3", "property": "electric field gradients and quadrupole couplings", "method": {"name": "r²SCAN", "program": "dft", "known_error": "In our tests on 74 crystals, 83 quadrupole couplings of various elements lay typically 10% from the measured ones, and within 25% four times in five, though small ones can be far off."}, "notes": ["The gradients are for atoms at rest. Vzz is the tensor's principal value of largest size. A coupling is the size of eQVzz/h, for the isotope's tabulated quadrupole moment Q (Stone, IAEA, INDC(NDS)-0833, 2021). A site's number counts its element's sites in the structure's order.", "We haven't compared a gradient at Ac with measurement, so the known error doesn't cover it.", "The values leave out spin–orbit coupling.", "The remaining notes are on the crystal's structure and ground state.", "r²SCAN puts Cu's and Ag's filled d levels too high, so such a compound's gap is typically 0.6 to 1.1 eV too narrow, and can close."], "caution": "Some of these results are doubtful; see the notes after them.", "structure": {"cell": {"a": 10.81, "c": 5.927}, "sites": [["Ag", "2a", 0, 0, 0], ["Ac", "6c", 0.1177, 0.3594, 0.0245], ["Si", "2b", "1/3", "2/3", 0.6104], ["S", "2b", "1/3", "2/3", 0.2546], ["S", "6c", 0.082, 0.2586, 0.5167], ["S", "6c", 0.1252, 0.5974, 0.7463]], "relaxed_in": "r²SCAN", "starting_structure": "a guess, made by putting other elements into another crystal's structure, and relaxing or resizing it with learned potentials"}, "values": {"sites": {"Ag": {"Vzz_1e21_V_per_m2": 16.2, "asymmetry": 0.0}, "Ac": {"Vzz_1e21_V_per_m2": 17.2, "asymmetry": 0.95}, "Si": {"Vzz_1e21_V_per_m2": -0.92, "asymmetry": 0.0}, "S1": {"Vzz_1e21_V_per_m2": 9.83, "asymmetry": 0.0, "Vzz_axis": "along c (towards a neighbouring Si)", "isotope": "33S", "quadrupole_coupling_size_MHz": 16.5, "highest_NQR_line_MHz": 8.25}, "S2": {"Vzz_1e21_V_per_m2": 4.15, "asymmetry": 0.5, "Vzz_axis": "at right angles to c (towards a neighbouring Ag)", "isotope": "33S", "quadrupole_coupling_size_MHz": 6.96, "highest_NQR_line_MHz": 3.62}, "S3": {"Vzz_1e21_V_per_m2": 10.6, "asymmetry": 0.01, "Vzz_axis": "towards a neighbouring Si", "isotope": "33S", "quadrupole_coupling_size_MHz": 17.8, "highest_NQR_line_MHz": 8.89}}}, "ground_state": {"method": "r²SCAN", "program": "dft", "energy_above_hull_meV_per_atom": 0, "magnetic_order": "none"}, "notes_on_the_results": {"notes": ["By Löwdin's projections, S1's p orbital along the axis of Vzz holds 1.35 electrons, and the two across it 1.67 each on average; S2's p orbital along the axis of Vzz holds 1.54 electrons, and the two across it 1.58 each on average; S3's p orbital along the axis of Vzz holds 1.36 electrons, and the two across it 1.64 each on average. These counts move charge from anions to cations, so they compare only between sites with like neighbours, and to about 0.03 electron. In our tests such counts followed large changes of a gradient, but not always those of about 10%.", "Where the asymmetry is near 1, Vzz's sign and axis say little."]}, "run_times": {"this_property": ["r²SCAN single point with electric field gradients (24 atoms, 112 k-points): 22 s on 16 vCPUs (Intel Xeon).", "r²SCAN single point (24 atoms, 112 k-points): 37 s on 16 vCPUs (Intel Xeon).", "Together these used 16 vCPU-minutes."]}}